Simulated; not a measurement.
{"formula": "ScAlCO", "space_group": "P6_3mc", "property": "point defect", "of": {"defect": "Mg on Sc's site"}, "method": {"name": "DD-RSH-CAM supercell at one k-point, with the atoms held where r²SCAN left them after a search in PBEsol, and corrected for its size", "program": "VASP 6.6.1, with our DFT code for the band gap and the permittivities, and pydefect 0.10.1 for the correction", "known_error": "Four deep acceptors' levels were 0.4 to 1.2 eV deeper than measured."}, "notes": ["Charges from +1 to −1 were calculated, in a supercell of 72 atoms whose images lie 9.7 Å apart. There, at one mean-value k-point, away from Γ, VASP relaxed eight defect structures with PBEsol, and then, with r²SCAN, the best at each charge that the defect held. A relaxation stops, often at its first step in the second functional, once it is predicted to gain under 4 meV more in the first or 8 meV in the second, and that gain is counted. One that runs out of steps may have up to 50 meV left. The size correction (after Kumagai and Oba) uses a static permittivity of 13 to 22 by axis.", "The remaining notes are on the crystal's structure and ground state.", "The gap in r²SCAN is typically 20 to 30% too narrow, by our tests."], "caution": "Some of these results are doubtful; see the notes after them.", "values": {"stable_charges": null, "transition_levels": null}, "structure": {"cell": {"a": 3.245, "c": 10.177}, "sites": [["Sc", "2b", "1/3", "2/3", 0], ["Al", "2a", 0, 0, 0.2167], ["C", "2b", "1/3", "2/3", 0.6381], ["O", "2a", 0, 0, 0.3932]], "relaxed_in": "r²SCAN", "starting_structure": "a calculated one from the Materials Project"}, "ground_state": {"method": "r²SCAN", "program": "our DFT code", "energy_above_hull_meV_per_atom": 0, "magnetic_order": "none"}, "notes_on_the_results": {"notes": ["VASP then ran DD-RSH-CAM on three of the defect's structures and on the perfect cell, with the atoms held. Those are the states that were stable in r²SCAN or might become so, and the hybrid hasn't tested any other charge. The valence-band top is the perfect cell's highest level, moved by r²SCAN's step from its k-point to the true top, and the gap of 2.5 eV is DD-RSH-CAM's by our DFT code. DD-RSH-CAM's share of exact exchange falls from 100% at short range to 14% at long range, which is the inverse of the crystal's electronic permittivity, and is half way between at 0.3 Å.", "Its levels in DD-RSH-CAM aren't settled, since at a charge of +1 and 0 a carrier has a wide orbital, which in so small a cell gains up to 0.3 eV too much by exchange with itself.", "Counting from the valence-band top, the study from r²SCAN's energies, in HSE06's gap of 2.2 eV, has (0/−1) at 0.05 eV. That puts (0/−1) 2.12 eV below HSE06's conduction-band bottom.", "These further numbers aren't settled. By DD-RSH-CAM's own states, at +1, 0 and −1, (+1/0) lies 0.03 eV above the valence-band top, and (0/−1) lies 0.53 eV above the valence-band top. The energy of so spread a hole depends on the cell. At its one k-point, the perfect crystal's highest filled level lies 0.23 eV below the valence-band top, and the hole gains up to 0.27 eV by exchange with itself."]}, "run_times": {"this_property": ["Our DFT code, r²SCAN DFPT permittivity and Born charges with their ground state (8 atoms, 243 k-points, 576-point k-mesh for the density and further k-points of its own for the field's response): 20 s on 4 vCPUs (AMD EPYC 9R45).", "Our DFT code, RPA@r²SCAN dielectric matrix at one q-point with its ground state (8 atoms, 9 k-points, 833 empty bands, 150 eV screening cutoff): 13 s on 4 vCPUs (AMD EPYC).", "Our DFT code, DD-RSH-CAM single point (8 atoms, 147 k-points): 19 s on 16 vCPUs (AMD EPYC).", "Our DFT code, DD-RSH-CAM's screened stand-in single point with band energies (8 atoms, 147 k-points, bands at 2 k-points): 32 s on 16 vCPUs (AMD EPYC).", "Our DFT code, r²SCAN single point (8 atoms, 147 k-points): 4 s on 4 vCPUs (Intel Xeon 6975P-C).", "Our DFT code, HSE06 single point with band energies (8 atoms, 147 k-points, bands at 2 k-points): 23 s on 16 vCPUs (AMD EPYC).", "Our DFT code, r²SCAN single point with band energies (8 atoms, 243 k-points, bands at 4 k-points): 5 s on 4 vCPUs (AMD EPYC).", "Our DFT code, r²SCAN DFPT Γ-point phonons, permittivity and Born charges with their ground state (8 atoms, 243 k-points, 576-point k-mesh for the density and further k-points of its own for the field's response): 21 s on 16 vCPUs (AMD EPYC).", "pydefect, finite-size charge corrections, 11 runs: 2 to 3 s each on 4 vCPUs (AMD EPYC), summing to 32 s.", "Its runs, timed or not, include those on the perfect crystal, and the semilocal search for the defect's structures."]}}